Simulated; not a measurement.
{"formula": "ScGeTaO6", "space_group": "P4_2nm", "property": "vacancy", "of": {"defect": "Sc vacancy", "charge": 0}, "method": {"name": "r²SCAN supercell, relaxed in a fixed cell", "program": "dft", "known_error": "In 25 pure metals the vacancy's energy was 0.3 eV from the measured one on average and up to 1.1 eV off, and five vacancies other than O's in compounds with a gap were 0.2 to 1.1 eV too low; no alloy or metallic compound was checked, and of magnetic compounds only two oxides, whose O vacancies were 0.3 and 0.9 eV too high."}, "notes": ["It is in a supercell of 90 atoms that repeats every 10.3 Å.", "In the compound the chemical potential of Sc is at most its element's, and wherever it is lower, the vacancy costs less by as much.", "Only the neutral defect was calculated, though in a crystal with a gap a charged one may cost less.", "The values leave out spin–orbit coupling.", "The remaining notes are on the crystal's structure and ground state.", "The gap in r²SCAN is typically 20 to 30% too narrow, by our tests."], "caution": "Some of these results are doubtful; see the notes after them.", "values": {"formation_energy_with_its_atom_put_in_its_element_eV": 13.33, "the_same_with_no_atom_moved_eV": 15.66, "element_as": "hcp Sc (space group P6_3/mmc, ferromagnetic in r²SCAN, unlike the real metal; the moments lower that metal by about 40 meV per Sc atom)", "change_of_net_moment_muB": 1.0}, "structure": {"cell": {"a": 4.649, "c": 9.135}, "sites": [["Sc", "2a", 0, 0, 0], ["Ge", "2a", 0, 0, 0.3303], ["Ta", "2a", 0, 0, 0.6673], ["O", "4c", 0.1836, 0.1836, 0.4898], ["O", "4c", 0.1962, 0.1962, 0.178], ["O", "4c", 0.208, 0.208, 0.8192]], "relaxed_in": "r²SCAN", "starting_structure": "a calculated one from the Alexandria database"}, "ground_state": {"method": "r²SCAN", "program": "dft", "energy_above_hull_meV_per_atom": 57, "magnetic_order": "none"}, "notes_on_the_results": {"notes": ["Relaxing moves the nearest atoms: 6 O by between 0.40 Å inwards and 0.15 Å outwards. That counts only the distance from the site, and the whole move is up to 1.34 Å. The distances that shorten by 0.4 Å or more, to under 3.6 Å, are 1 O–O from 2.99 to 1.31 Å, 1 O–Ta from 4.21 to 3.12 Å, 1 Ge–O from 3.74 to 2.85 Å, 1 O–O from 3.01 to 2.57 Å, 1 O–O from 3.40 to 2.73 Å and 1 O–O from 4.51 to 3.32 Å.", "The crystal's gap in r²SCAN is 2.91 eV, and the vacancy leaves 1.0 empty states in it, about 1.2 eV above the valence band.", "Many real oxides, nitrides and halides trap a hole on one or two anions beside a cation's vacancy, and a functional without exact exchange tends to spread it. So such a vacancy's empty levels may lie much deeper in the gap, and nothing here shows that it is a shallow acceptor.", "A learned potential (PET-OMat) gave DFT its first guess. It also pushed the atoms around this vacancy to look for other minima, and the lowest that it reached in that way led DFT to the form that counts. Such a search can miss a still lower one. Seven further starting structures for DFT had a new bond between two of the vacancy's anions, or one anion moved into the empty site. Those gave no clearly lower form. Also relaxed: the same site from a starting structure with bonded anions, 0.42 eV higher (its largest move is O's 1.25 Å and its shortest new contact is O–O at 1.31 Å); the same site from its first guess, 0.47 eV higher (its largest move is Ta's 0.19 Å); the same site from a starting structure with bonded anions, 0.68 eV higher (its largest move is O's 1.83 Å and its shortest new contact is O–O at 1.32 Å); the same site from a starting structure with bonded anions, 1.04 eV higher."]}, "run_times": {"this_property": ["The learned potential PET-OMat, relaxations of a supercell with a vacancy (89 atoms, 1 defect position): 79 s on 16 vCPUs (AMD EPYC).", "r²SCAN relaxation in a fixed cell, 18 runs (8 k-points): from 36 s (90 atoms, 6 steps) to 98 s (89 atoms, spin-polarised, 8 steps) on 16 vCPUs (AMD EPYC), summing to 22 min.", "r²SCAN single point, 20 runs (89 atoms, spin-polarised): from 28 s (8 k-points) to 87 s (18 k-points) on 16 vCPUs (AMD EPYC), summing to 16 min.", "r²SCAN single point, 2 runs (18 atoms): 13 s (40 k-points) and 28 s (90 k-points) on 4 vCPUs (AMD EPYC).", "Together these used 10 vCPU-hours.", "Its runs, timed or not, include those on the perfect crystal, but not any shared ones behind its element's energy."]}}